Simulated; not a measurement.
{"formula": "BaY6Si3B6O24F2", "space_group": "P3m1", "property": "spin–orbit splittings at the band edges", "method": {"name": "r²SCAN with spin–orbit coupling", "program": "dft", "known_error": "In our tests on 11 semiconductors with no atom heavier than tellurium, r²SCAN's split-off energies were typically 5% under the measured ones (in Carrier and Wei, arXiv:cond-mat/0403409), while its gaps are usually too narrow, and its spin splittings have had only one test against measurement (Sakano et al., arXiv:1205.3005)."}, "notes": ["The bands, and so the gap, were made self-consistent with spin–orbit coupling, with no atom moved.", "Coordinates of k are in the reciprocal axes of the conventional cell.", "The remaining notes are on the crystal's structure and ground state.", "The gap in r²SCAN is typically 20 to 30% too narrow, by our tests."], "structure": {"cell": {"a": 10.644, "c": 4.687}, "sites": [["Ba", "1a", 0, 0, -0.0074], ["Y", "3d", 0.2151, 0.7849, 0.0511], ["Y", "3d", 0.7842, 0.2158, 0.0038], ["Si", "3d", 0.4927, 0.5073, 0.6022], ["B", "6e", 0.2505, 0.0002, 0.5223], ["O", "3d", 0.1105, 0.8895, 0.4007], ["O", "3d", 0.4262, 0.5738, 0.8221], ["O", "3d", 0.5694, 0.4306, 0.7713], ["O", "3d", 0.856, 0.144, 0.4076], ["O", "6e", 0.002, 0.263, 0.8243], ["O", "6e", 0.0261, 0.3922, 0.3806], ["F", "1b", "1/3", "2/3", 0.2585], ["F", "1c", "2/3", "1/3", 0.2064]], "relaxed_in": "r²SCAN", "starting_structure": "a calculated one from the Materials Project"}, "values": {"r²SCAN_gap_without_the_coupling_eV": 5.92, "r²SCAN_gap_with_the_coupling_eV": 5.92, "valence_top_at": "near k = (0.08, 0, 0.5)", "conduction_bottom_at": "Γ", "valence_spin_splitting_meV": 0, "conduction_spin_splitting_meV": 0, "conduction_spin_splitting_coefficient_α_eV_Å": "under 0.05"}, "ground_state": {"method": "r²SCAN", "program": "dft", "energy_above_hull_meV_per_atom": 0, "magnetic_order": "none"}, "notes_on_the_results": {"notes": ["Without the coupling, neither edge is a threefold level that lies clear of the other bands, so no split-off energy is given.", "Spins at the valence edge: the band's two branches lie within 1 meV of each other. The edge lies 0.057 Å⁻¹ from A, where time reversal makes them meet, and 1.0 meV higher than the band there. That is more than the splitting, so the edge has been moved by something else, and no linear coefficient describes it.", "Spins at the conduction edge: the band's two branches lie within 1 meV of each other. Near Γ they have no splitting that is linear in k, or one with a coefficient under 0.05 eV Å. The fit gives about 0.008, which is too small to be resolved here."]}, "run_times": {"this_property": ["r²SCAN+SOC single point with band energies (42 atoms, 36 k-points, with a search for the band edges over many further k-points): 2.3 min on 16 vCPUs (AMD EPYC)."]}}